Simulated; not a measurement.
{"formula": "La4BiSe2S", "space_group": "Imma", "property": "plasma frequency and Fermi velocity", "method": {"name": "r²SCAN+rVV10", "program": "The DFT code and BoltzTraP2 26.3.1", "known_error": "In our tests on 28 metals, its plasma frequencies missed the measured ones by 13% in the median and were mostly too high, most of all in the magnets Fe and FeSn, at 1.7 and 2.6 times the measured."}, "notes": ["BoltzTraP2 interpolated the bands from 1331 irreducible k-points. The sums over the Fermi surface are at 300 K, without spin–orbit coupling. The plasma frequency is Drude's, unscreened. All electrons are taken to have one mean free path λ, which isn't calculated. Correlations that make electrons heavier are left out."], "values": {"plasma_frequency_eV": 2.71, "rms_fermi_velocity_1e5_m_per_s": 4.07, "resistivity_times_mean_free_path_1e-16_ohm_m2": 29.6, "lowest_plasma_frequency_eV": 2.67, "highest_plasma_frequency_eV": 2.75, "resistivity_times_mean_free_path_along_best_axis_1e-16_ohm_m2": 29.1, "resistivity_times_mean_free_path_along_worst_axis_1e-16_ohm_m2": 30.1}, "structure": {"cell": {"a": 8.731, "b": 8.744, "c": 12.363}, "sites": [["La", "8h", 0, 0.0102, 0.7428], ["La", "8i", 0.2347, 0.25, 0.5057], ["Bi", "4a", 0, 0, 0], ["Se", "4b", 0, 0, 0.5], ["Se", "4c", 0.25, 0.25, 0.25], ["S", "4d", 0.25, 0.25, 0.75]], "relaxed_in": "r²SCAN+rVV10", "starting_structure": "a calculated one from the Alexandria database"}, "ground_state": {"method": "r²SCAN+rVV10", "program": "dft", "energy_above_hull_meV_per_atom": 54, "magnetic_order": "none"}, "notes_on_the_results": {"notes": ["The plasma frequency is 2.75 eV along b, 2.73 along c and 2.67 along a, with a root mean square of 2.71. On their own k-mesh, these sums have 0.50 states per eV and atom at the Fermi level.", "The resistivity times λ is 29.1 × 10⁻¹⁶ Ω m² along c, 29.7 along b and 30.1 along a, with a harmonic mean of 29.6."]}, "run_times": {"this_property": ["r²SCAN+rVV10 single point with band energies, 10 runs (16 atoms, 5×5×5 k-mesh): from 25 s (bands at 38 k-points) to 3.4 min (bands at 320 k-points) on 16 vCPUs, summing to 16 min.", "BoltzTraP2, band interpolation and Boltzmann transport, 5 runs (16 atoms, 7 bands): from 2 s (38 irreducible k-points) to 8 s (1,331 irreducible k-points) on 4 vCPUs (AMD EPYC), summing to 17 s.", "Together these used 4.2 vCPU-hours."]}}